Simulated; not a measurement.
{"material": "amorphous Hf₀.₈Sc₀.₂O₁.₉ on monolayer WSe₂", "family": "amorphous insulators on monolayer channels", "design": {"channel": "WSe2", "host": "Hf", "guest": "Sc", "share": 0.2, "nitrogen": 0}, "what": "one periodic stack of amorphous Hf₀.₈Sc₀.₂O₁.₉ and monolayer WSe₂, with two interfaces", "formula": "Hf32Sc8W12H8O80Se24", "method": "A stack is periodic, with one perfect trigonal prismatic sheet of 12 formula units between the two faces of a film of the insulator. The film was melted and quenched alone by the learned potential PET-MAD, with every mass set to 25 u, and four hydrogens on each face, which extra anions balance (two H₂O in an oxide). Restraints kept it within 21 Å, the anions apart, and each hydrogen on an anion near its face. That potential, with D3's dispersion, laid the sheet on the film and set the stack's height. Then r²SCAN+rVV10 relaxed its atoms for up to about eight steps at Γ, and r²SCAN at one other k-point lined up the sheet and the film's middle by the potentials at their atoms. The insulator's edges are medians over 6 cells of the glass alone, which PET-MAD quenched and r²SCAN relaxed. They are from PBE0 with 1/ε∞ of exact exchange, in one snapshot of PET-MAD's zero-point and 300 K vibrations. The sheet is cut from the 2H crystal, as r²SCAN+rVV10 relaxes that. Its edges are the free sheet's in HSE06, each moved as spin–orbit coupling moves r²SCAN's. The code is our DFT code, but for the crystal, the spin–orbit shifts and the glass's ε∞, which are VASP's.", "check_against_measurements": {"summary": "This method failed its check, against 20 barriers for holes by photoemission on MoS₂ and WS₂ of one or more layers. A change of insulator was 1.31 eV off (root mean square), where 0.5 was allowed and predicting no change gives 1.28. The values were 1.0 eV off, and the worst, one each of TiO₂ and ZnO, 2.5 eV. Three changes of channel on silica were 0.95 eV off, against 0.57. Six conduction edges by internal photoemission were from 0.4 eV too low to 1.4 eV too high. These figures are from before hydrogen was tethered to the anions in the melt. The channel's gap, which the barrier for electrons subtracts, is unchecked, as are the density, the permittivity and the bonds.", "properties": {}}, "caveats": ["The barriers rest on the dipoles of the film's faces, which the potential and the assumed amount of hydrogen set, and the standard errors leave that out. The potential feels no long-range field, and nothing keeps a film unpolarised. So a stack's barriers are for the film's middle, between faces whose own can differ by 2 eV. An insulator that is grown on a sheet may meet it quite differently, and its screening of the sheet's gap isn't included.", "A stack has a gap if r²SCAN gives it over 0.3 eV at its one k-point. The others are averaged in, and the mean is unsound if they are the majority.", "By our own rule, a cell is partly crystallised if its cations' strongest Bragg peak is over half a perfect crystal's. Glassy ones have 0.15 to 0.4 of it, and some lie between.", "The hybrid's gaps of these glasses can miss those of real films by about 2 eV either way. Silica's is 9.9 eV against a measured 8.9 (Afanas'ev and Stesmans, 2000).", "The quick quench leaves defects in some films, such as molecules of water, or silicon with under four anions."], "this_stack": {"electron_barrier_ev": 1.798, "hole_barrier_ev": 2.671, "r2scan_gap_at_one_k_point_ev": 2.294}, "mean_of_all_stacks": {"electron_barrier_ev": 1.656, "hole_barrier_ev": 2.814, "percent_with_a_gap": 100.0}, "partly_crystallised": false, "strongest_bragg_peak_of_the_cations": 0.298, "closest_pair_across_without_hydrogen": {"atoms": "Se–O", "angstrom": 2.95}, "hydrogens_on_no_anion": 0, "quench_ps": 13.8, "structure_from_learned_potential": {"lattice_angstrom": [[11.424, 0.0, 0.0], [-5.712, 9.894, 0.0], [0.0, 0.0, 22.959]], "sites_fractional": [["W", 0.1553, 0.6359, 0.0692], ["Se", 0.8229, 0.3038, 0.9969], ["Se", 0.8235, 0.304, 0.1414], ["W", 0.3232, 0.9709, 0.0694], ["Se", 0.9885, 0.6342, 0.9966], ["Se", 0.9898, 0.6378, 0.1417], ["W", 0.1552, 0.1354, 0.0697], ["Se", 0.8221, 0.8023, 0.9952], ["Se", 0.8227, 0.8022, 0.1391], ["W", 0.3236, 0.4711, 0.0706], ["Se", 0.9909, 0.1378, 0.9965], ["Se", 0.9885, 0.1371, 0.1405], ["W", 0.4911, 0.8037, 0.0691], ["Se", 0.1578, 0.4703, 0.9971], ["Se", 0.156, 0.4708, 0.1422], ["W", 0.4914, 0.3036, 0.0712], ["Se", 0.1572, 0.9706, 0.9963], ["Se", 0.1538, 0.9675, 0.141], ["W", 0.6557, 0.6352, 0.0687], ["Se", 0.3243, 0.3029, 0.9999], ["Se", 0.3219, 0.3023, 0.1428], ["W", 0.8227, 0.9701, 0.0681], ["Se", 0.4892, 0.6354, 0.9972], ["Se", 0.4912, 0.6381, 0.1422], ["W", 0.6565, 0.1369, 0.0696], ["Se", 0.3234, 0.8033, 0.9973], ["Se", 0.3232, 0.8036, 0.1414], ["W", 0.8227, 0.4703, 0.0696], ["Se", 0.4908, 0.1391, 0.9981], ["Se", 0.4896, 0.135, 0.1428], ["W", 0.9891, 0.8019, 0.0677], ["Se", 0.6556, 0.4683, 0.997], ["Se", 0.6573, 0.4715, 0.1428], ["W", 0.9904, 0.3046, 0.069], ["Se", 0.6561, 0.9708, 0.9962], ["Se", 0.6577, 0.9702, 0.1415], ["O", 0.2896, 0.0574, 0.2637], ["O", 0.578, 0.2667, 0.7892], ["O", 0.7837, 0.9689, 0.689], ["Hf", 0.1954, 0.259, 0.6048], ["Sc", 0.067, 0.4563, 0.726], ["Hf", 0.5476, 0.3769, 0.3584], ["Hf", 0.655, 0.6905, 0.549], ["O", 0.3707, 0.1948, 0.4004], ["O", 0.5264, 0.4991, 0.4179], ["Hf", 0.8847, 0.1658, 0.6479], ["O", 0.9051, 0.0101, 0.7959], ["O", 0.3674, 0.791, 0.4361], ["O", 0.534, 0.8933, 0.8318], ["Sc", 0.3825, 0.0663, 0.3346], ["O", 0.4359, 0.6575, 0.7345], ["Hf", 0.6981, 0.7031, 0.3945], ["O", 0.0675, 0.8787, 0.6575], ["O", 0.7506, 0.4142, 0.3906], ["O", 0.8481, 0.2399, 0.5758], ["O", 0.3513, 0.3188, 0.6597], ["Hf", 0.3148, 0.779, 0.8559], ["O", 0.6745, 0.773, 0.7847], ["Sc", 0.5039, 0.063, 0.7957], ["Hf", 0.7697, 0.3547, 0.6057], ["O", 0.1742, 0.3768, 0.7703], ["O", 0.8869, 0.6912, 0.4061], ["O", 0.8742, 0.9596, 0.2426], ["Hf", 0.2295, 0.2739, 0.3588], ["O", 0.4667, 0.4657, 0.7853], ["O", 0.221, 0.2659, 0.4504], ["Hf", 0.0191, 0.6565, 0.8073], ["O", 0.825, 0.7414, 0.704], ["O", 0.3019, 0.7147, 0.5615], ["Hf", 0.9093, 0.0686, 0.3125], ["O", 0.0512, 0.1196, 0.669], ["O", 0.8591, 0.796, 0.577], ["Hf", 0.025, 0.8864, 0.379], ["O", 0.2312, 0.1383, 0.7563], ["O", 0.3202, 0.8908, 0.6575], ["Hf", 0.2096, 0.952, 0.722], ["Hf", 0.0752, 0.4493, 0.3323], ["Hf", 0.2595, 0.1126, 0.4889], ["O", 0.2227, 0.6322, 0.7856], ["O", 0.0749, 0.2749, 0.3069], ["Hf", 0.941, 0.6511, 0.6518], ["Hf", 0.7268, 0.1347, 0.5044], ["Sc", 0.924, 0.9701, 0.5123], ["O", 0.197, 0.4299, 0.395], ["O", 0.6408, 0.138, 0.4256], ["O", 0.85, 0.6534, 0.8287], ["O", 0.0656, 0.8689, 0.7852], ["O", 0.9902, 0.7637, 0.2951], ["Hf", 0.8743, 0.5766, 0.3339], ["O", 0.5727, 0.6186, 0.6293], ["Hf", 0.536, 0.4142, 0.6133], ["Sc", 0.5919, 0.6193, 0.7194], ["O", 0.897, 0.4263, 0.2987], ["Hf", 0.5725, 0.9212, 0.3957], ["O", 0.8609, 0.0192, 0.5857], ["O", 0.2998, 0.3644, 0.8712], ["O", 0.6065, 0.9309, 0.4831], ["O", 0.5717, 0.7591, 0.3703], ["O", 0.934, 0.2467, 0.7305], ["Hf", 0.749, 0.2381, 0.3516], ["Hf", 0.4068, 0.4547, 0.4897], ["O", 0.8477, 0.8774, 0.3552], ["O", 0.2105, 0.5855, 0.6659], ["O", 0.2059, 0.8983, 0.3678], ["O", 0.1307, 0.7206, 0.8784], ["Hf", 0.3374, 0.532, 0.8048], ["O", 0.3316, 0.9933, 0.507], ["O", 0.5764, 0.2291, 0.32], ["O", 0.4773, 0.6428, 0.5117], ["Hf", 0.5127, 0.0577, 0.6506], ["O", 0.5651, 0.0296, 0.5693], ["O", 0.5941, 0.4422, 0.6993], ["Sc", 0.7759, 0.3058, 0.7559], ["Hf", 0.7028, 0.9612, 0.767], ["O", 0.5902, 0.5014, 0.5291], ["O", 0.3928, 0.3559, 0.3114], ["O", 0.7575, 0.3394, 0.5112], ["O", 0.2247, 0.6203, 0.3041], ["Hf", 0.3303, 0.753, 0.7121], ["Hf", 0.4126, 0.8753, 0.5174], ["O", 0.715, 0.1895, 0.6721], ["O", 0.4373, 0.9216, 0.3373], ["O", 0.3581, 0.6375, 0.877], ["O", 0.9299, 0.3314, 0.404], ["O", 0.0871, 0.078, 0.3468], ["O", 0.5651, 0.2525, 0.6124], ["O", 0.7572, 0.0533, 0.3622], ["O", 0.0504, 0.5986, 0.384], ["Hf", 0.0721, 0.3256, 0.4651], ["Sc", 0.8935, 0.4721, 0.4572], ["Hf", 0.152, 0.5372, 0.5807], ["O", 0.1204, 0.0939, 0.5534], ["Hf", 0.2545, 0.7538, 0.3663], ["Hf", 0.4398, 0.2958, 0.7445], ["O", 0.7061, 0.1288, 0.7975], ["O", 0.7542, 0.5235, 0.6108], ["O", 0.8097, 0.1724, 0.2745], ["Hf", 0.9111, 0.915, 0.6463], ["O", 0.8847, 0.4462, 0.6809], ["O", 0.3686, 0.2913, 0.5455], ["O", 0.0516, 0.4735, 0.4985], ["O", 0.6911, 0.565, 0.3253], ["O", 0.2193, 0.4058, 0.5376], ["O", 0.5348, 0.9396, 0.7167], ["O", 0.0722, 0.6874, 0.7194], ["O", 0.0725, 0.9693, 0.4579], ["O", 0.0074, 0.588, 0.5873], ["O", 0.403, 0.9933, 0.8776], ["O", 0.7569, 0.7955, 0.4741], ["O", 0.0773, 0.3406, 0.6292], ["Sc", 0.0697, 0.1754, 0.7576], ["O", 0.418, 0.1095, 0.7136], ["O", 0.3116, 0.8801, 0.7764], ["Hf", 0.8679, 0.812, 0.7885], ["O", 0.9087, 0.1375, 0.4796], ["O", 0.9403, 0.4577, 0.7939], ["H", 0.3117, 0.1354, 0.2403], ["H", 0.8438, 0.2348, 0.2423], ["H", 0.0595, 0.8096, 0.2662], ["H", 0.8527, 0.8686, 0.2514], ["H", 0.3869, 0.3712, 0.8767], ["H", 0.5778, 0.9145, 0.8694], ["H", 0.2695, 0.3687, 0.9103], ["H", 0.3385, 0.0173, 0.892]]}, "structure_after_r2scan": {"lattice_angstrom": [[11.424, 0.0, 0.0], [-5.712, 9.894, 0.0], [0.0, 0.0, 22.959]], "sites_fractional": [["W", 0.181, 0.627, 0.0675], ["Se", 0.8482, 0.2939, 0.9954], ["Se", 0.8496, 0.2935, 0.1399], ["W", 0.3493, 0.9621, 0.0677], ["Se", 0.0128, 0.6245, 0.995], ["Se", 0.0162, 0.628, 0.141], ["W", 0.1817, 0.1264, 0.0676], ["Se", 0.8482, 0.7928, 0.9943], ["Se", 0.8492, 0.7936, 0.1388], ["W", 0.3496, 0.4617, 0.068], ["Se", 0.0166, 0.1277, 0.9941], ["Se", 0.0158, 0.1275, 0.1398], ["W", 0.5161, 0.7933, 0.0669], ["Se", 0.1818, 0.4607, 0.9952], ["Se", 0.182, 0.4609, 0.1406], ["W", 0.5179, 0.2944, 0.0695], ["Se", 0.1823, 0.9607, 0.9944], ["Se", 0.1809, 0.9592, 0.1402], ["W", 0.6811, 0.626, 0.0676], ["Se", 0.3521, 0.2936, 0.9967], ["Se", 0.3481, 0.2937, 0.1408], ["W", 0.8494, 0.9613, 0.0669], ["Se", 0.5157, 0.6261, 0.9943], ["Se", 0.5158, 0.628, 0.1407], ["W", 0.6815, 0.1259, 0.068], ["Se", 0.3483, 0.795, 0.9951], ["Se", 0.3493, 0.7941, 0.1399], ["W", 0.8486, 0.4611, 0.0685], ["Se", 0.5175, 0.13, 0.9961], ["Se", 0.5159, 0.126, 0.1418], ["W", 0.0158, 0.7928, 0.0668], ["Se", 0.6822, 0.4595, 0.9954], ["Se", 0.6832, 0.4621, 0.1419], ["W", 0.0165, 0.2937, 0.0673], ["Se", 0.6821, 0.9609, 0.9941], ["Se", 0.6824, 0.9591, 0.1401], ["O", 0.2774, 0.0831, 0.2701], ["O", 0.5727, 0.2673, 0.7896], ["O", 0.7771, 0.969, 0.6887], ["Hf", 0.1884, 0.262, 0.6054], ["Sc", 0.0622, 0.4575, 0.7235], ["Hf", 0.5405, 0.382, 0.3598], ["Hf", 0.6478, 0.6946, 0.5513], ["O", 0.3636, 0.1984, 0.4015], ["O", 0.5224, 0.5036, 0.4203], ["Hf", 0.8768, 0.1655, 0.6479], ["O", 0.9008, 0.0119, 0.7951], ["O", 0.357, 0.7956, 0.4361], ["O", 0.53, 0.8932, 0.8315], ["Sc", 0.3753, 0.0709, 0.3362], ["O", 0.4314, 0.6578, 0.7353], ["Hf", 0.6913, 0.7069, 0.3953], ["O", 0.0632, 0.8809, 0.6576], ["O", 0.7445, 0.4186, 0.3914], ["O", 0.841, 0.24, 0.5755], ["O", 0.3435, 0.3181, 0.6601], ["Hf", 0.3112, 0.7798, 0.8567], ["O", 0.6715, 0.7752, 0.7849], ["Sc", 0.5, 0.065, 0.7968], ["Hf", 0.769, 0.3612, 0.6056], ["O", 0.1719, 0.3808, 0.7654], ["O", 0.8818, 0.6962, 0.4069], ["O", 0.8675, 0.9641, 0.2424], ["Hf", 0.2212, 0.2785, 0.3575], ["O", 0.4581, 0.4631, 0.7885], ["O", 0.2155, 0.2723, 0.4501], ["Hf", 0.0172, 0.6575, 0.8068], ["O", 0.8216, 0.7425, 0.7049], ["O", 0.2872, 0.7197, 0.5602], ["Hf", 0.8991, 0.071, 0.3126], ["O", 0.0441, 0.1216, 0.6684], ["O", 0.8542, 0.7933, 0.579], ["Hf", 0.0167, 0.8914, 0.3789], ["O", 0.2251, 0.1389, 0.7568], ["O", 0.3166, 0.8937, 0.6579], ["Hf", 0.2059, 0.9532, 0.722], ["Hf", 0.0667, 0.4524, 0.3313], ["Hf", 0.2526, 0.1185, 0.4885], ["O", 0.2194, 0.6357, 0.7854], ["O", 0.0677, 0.2792, 0.3052], ["Hf", 0.9332, 0.6537, 0.6523], ["Hf", 0.7182, 0.1364, 0.5049], ["Sc", 0.9176, 0.9732, 0.5119], ["O", 0.1872, 0.4323, 0.3941], ["O", 0.6324, 0.1409, 0.4263], ["O", 0.8469, 0.6525, 0.8278], ["O", 0.0606, 0.8691, 0.7842], ["O", 0.9771, 0.767, 0.2944], ["Hf", 0.8672, 0.5807, 0.3343], ["O", 0.5679, 0.6225, 0.6316], ["Hf", 0.5298, 0.4151, 0.614], ["Sc", 0.5873, 0.6204, 0.7207], ["O", 0.8876, 0.4298, 0.2988], ["Hf", 0.5629, 0.9233, 0.3958], ["O", 0.8504, 0.016, 0.5856], ["O", 0.2603, 0.3585, 0.8737], ["O", 0.5984, 0.9332, 0.483], ["O", 0.5623, 0.7604, 0.3727], ["O", 0.9266, 0.2463, 0.7307], ["Hf", 0.7405, 0.2417, 0.3525], ["Hf", 0.4007, 0.4599, 0.4909], ["O", 0.8376, 0.8796, 0.3553], ["O", 0.208, 0.5901, 0.6647], ["O", 0.1952, 0.8998, 0.3652], ["O", 0.1279, 0.7241, 0.8782], ["Hf", 0.3309, 0.5319, 0.8048], ["O", 0.3264, 0.0002, 0.5055], ["O", 0.5676, 0.2326, 0.3216], ["O", 0.4689, 0.6463, 0.5146], ["Hf", 0.5092, 0.0621, 0.6513], ["O", 0.557, 0.0318, 0.5694], ["O", 0.5849, 0.4428, 0.7005], ["Sc", 0.7723, 0.3086, 0.7568], ["Hf", 0.6996, 0.963, 0.7672], ["O", 0.583, 0.5064, 0.5309], ["O", 0.3888, 0.3672, 0.3134], ["O", 0.7531, 0.3435, 0.5112], ["O", 0.2152, 0.6232, 0.3031], ["Hf", 0.3283, 0.7559, 0.7122], ["Hf", 0.404, 0.8799, 0.517], ["O", 0.7104, 0.1914, 0.6722], ["O", 0.4286, 0.924, 0.3368], ["O", 0.354, 0.6376, 0.8775], ["O", 0.9224, 0.3346, 0.4042], ["O", 0.0732, 0.0833, 0.3508], ["O", 0.5623, 0.257, 0.6125], ["O", 0.7467, 0.0546, 0.3625], ["O", 0.0427, 0.6016, 0.3834], ["Hf", 0.0638, 0.3278, 0.4645], ["Sc", 0.8885, 0.4782, 0.4577], ["Hf", 0.1454, 0.5389, 0.58], ["O", 0.1125, 0.098, 0.5537], ["Hf", 0.2467, 0.7575, 0.365], ["Hf", 0.4327, 0.2963, 0.7459], ["O", 0.7007, 0.1297, 0.7978], ["O", 0.7456, 0.5254, 0.6125], ["O", 0.8018, 0.1773, 0.2757], ["Hf", 0.9057, 0.9158, 0.6468], ["O", 0.8741, 0.448, 0.6833], ["O", 0.3615, 0.2949, 0.546], ["O", 0.047, 0.4778, 0.4974], ["O", 0.684, 0.569, 0.3268], ["O", 0.2117, 0.4089, 0.5385], ["O", 0.5314, 0.9413, 0.7164], ["O", 0.0674, 0.6878, 0.7186], ["O", 0.067, 0.9728, 0.4582], ["O", 0.9889, 0.5731, 0.5888], ["O", 0.3979, 0.9933, 0.878], ["O", 0.7499, 0.797, 0.4757], ["O", 0.0691, 0.3438, 0.6306], ["Sc", 0.0651, 0.1788, 0.7574], ["O", 0.4139, 0.1129, 0.7135], ["O", 0.3075, 0.8821, 0.7763], ["Hf", 0.8641, 0.8128, 0.7901], ["O", 0.9009, 0.1394, 0.4794], ["O", 0.9395, 0.4589, 0.794], ["H", 0.3134, 0.1615, 0.2453], ["H", 0.8402, 0.2436, 0.245], ["H", 0.0497, 0.8087, 0.2666], ["H", 0.8484, 0.8727, 0.2482], ["H", 0.3364, 0.3483, 0.8849], ["H", 0.5742, 0.9097, 0.8691], ["H", 0.2338, 0.3859, 0.9092], ["H", 0.3354, 0.0184, 0.8938]]}, "definitions": "The barrier for holes is the channel's valence edge less the insulator's, and that for electrons is the insulator's conduction edge less the channel's. By our own rule, the glass's valence edge passes over one filled level for every 20 anions, which in oxides usually puts it 0.2 to 0.7 eV under the highest, and with nitrogen can put it further. Its conduction edge passes over up to as many empty levels that are spread over fewer than ten atoms.", "run_times": ["r²SCAN and HSE06 on the channel in our DFT code, 2 runs (3 to 12 atoms): 24 to 45 s each on 16 vCPUs (AMD EPYC, Intel Xeon).", "melt, quench and vibrations of the glass with PET-MAD, 6 runs (87 atoms): 2,039 to 2,196 s each on 4 vCPUs (AMD EPYC).", "r²SCAN relaxation of the glass in our DFT code, 6 runs (87 atoms): 123 to 295 s each on 16 vCPUs (AMD EPYC, Intel Xeon).", "levels of the glass in our DFT code, once with HSE06 and twice with dielectric-dependent PBE0, 6 runs (87 atoms): 292 to 955 s each on 16 vCPUs (AMD EPYC, Intel Xeon).", "melt and quench of the film with PET-MAD, 16 runs (128 atoms): 948 to 3,147 s each on 4 vCPUs (AMD EPYC, Intel Xeon).", "relaxation of the sheet on the film with PET-MAD and D3, 16 runs (164 atoms): 314 to 752 s each on 4 vCPUs (AMD EPYC, Intel Xeon).", "r²SCAN+rVV10 relaxation of the stack in our DFT code, 16 runs (164 atoms): 110 to 326 s each on 16 vCPUs (AMD EPYC, Intel Xeon)."]}